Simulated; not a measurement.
{"formula": "Ba2AlSnTe5", "space_group": "Cmc2_1", "property": "orbital make-up of the electronic states", "method": {"name": "r²SCAN+rVV10, with Löwdin's projections of the states", "program": "our DFT code", "known_error": "In our tests on 61 crystals, our DFT code and VASP agreed within 0.05 eV on a centre and 1 point on a share nine times in ten, but another choice of orbitals often changes a share by 10 to 60% of itself, and typically moves a centre by 0.1 eV, or by 0.3 for an early metal's d and 0.7 for a metal's p."}, "notes": ["Our DFT code projects the states on free atoms' orbitals, made orthogonal by Löwdin's method, and our own script averages over energy, so counts and shares are approximate.", "A shell's centre is the mean energy of the middle 80% of its filled states, over all its element's atoms, and its marks are the means around their 10% and 90% points. Its count includes its share of the bonds, so a formally empty shell has one too.", "Energies are from the Fermi level, and states are counted down to −17 eV. A shell may have gaps between its marks, so its centre is a mean and needn't be a level. Weight in a distant band can pull a mark far out, and the centre too.", "Densities of states are of both spins, and are converged to about 5%, except beside narrow peaks and in dips. Those at the Fermi level are averaged over about 0.1 eV, so beside a steep edge they take in its tail.", "The rest of the states lies in shells that aren't named, such as most elements' outer s, or in no orbital, as between the atoms. Most metals' empty p shells aren't projected on, so their neighbours' counts and shares take in part of that weight.", "The empty d shell of Ba is projected on for the shares, and not for the counts.", "The d shell of Ba is wide enough to take in part of the neighbours' states, so its weight at the Fermi level can be too high.", "These states are calculated without spin–orbit coupling, which would split Ba 5p, Sn 5p and Te 5p."], "values": {"filled_shells": {"Ba 5p": {"electrons_per_atom": 6.0, "centre_eV": -13.21, "lower_mark_eV": -13.4, "upper_mark_eV": -12.6}, "Al 3p": {"electrons_per_atom": 1.8, "centre_eV": null, "lower_mark_eV": null, "upper_mark_eV": -1.7}, "Sn 5s": {"electrons_per_atom": 1.7, "centre_eV": -6.42, "lower_mark_eV": -10.4, "upper_mark_eV": -0.6}, "Sn 5p": {"electrons_per_atom": 2.1, "centre_eV": null, "lower_mark_eV": null, "upper_mark_eV": -1.7}, "Te 5s": {"electrons_per_atom": 1.8, "centre_eV": -10.67, "lower_mark_eV": -11.7, "upper_mark_eV": -8.1}, "Te 5p": {"electrons_per_atom": 4.8, "centre_eV": -2.03, "lower_mark_eV": -4.3, "upper_mark_eV": -0.9}}, "states_at_the_fermi_level_per_eV_per_atom": 0.35, "mean_states_per_eV_per_atom_in_ranges_from_the_fermi_level": {"−1.5 to 0 eV": 0.75, "−0.3 to 0 eV": 0.35, "0 to 0.3 eV": 0.26, "0 to 1.5 eV": 0.08}, "shares_at_the_fermi_level_percent": {"Te 5p": 60, "Sn 5s": 21, "Ba 5d": 7, "Sn 5p": 4, "Al 3p": 2, "Te 5s": 1, "the rest": 5}, "states_at_the_fermi_level_per_eV_per_atom_of_its_element": {"Ba 5d": 0.11, "Al 3p": 0.065, "Sn 5s": 0.67, "Sn 5p": 0.14, "Te 5s": 0.006, "Te 5p": 0.38}}, "structure": {"cell": {"a": 4.519, "b": 20.685, "c": 13.567}, "sites": [["Ba", "4a", 0, 0.1114, 0], ["Ba", "4a", 0, 0.1232, 0.3781], ["Al", "4a", 0, 0.4311, 0.2409], ["Sn", "4a", 0, 0.2194, 0.6578], ["Te", "4a", 0, 0.0504, 0.6347], ["Te", "4a", 0, 0.2798, 0.0102], ["Te", "4a", 0, 0.3102, 0.3109], ["Te", "4a", 0, 0.3567, 0.6866], ["Te", "4a", 0, 0.498, 0.4019]], "relaxed_in": "r²SCAN+rVV10", "starting_structure": "a calculated one from the Alexandria database"}, "ground_state": {"method": "r²SCAN+rVV10", "program": "our DFT code", "energy_above_hull_meV_per_atom": 36, "magnetic_order": "none"}, "notes_on_the_results": {"notes": ["Part of Al 3p lies far down, among the s bands, which pull its lower mark down to −11.0 eV, and can pull its centre too, which comes out at −4.99 eV, so neither is given as a value.", "Part of Sn 5p lies far down, among the s bands, which pull its lower mark down to −10.8 eV, and can pull its centre too, which comes out at −3.93 eV, so neither is given as a value.", "Within 1.5 eV of the Fermi level the density of states, per eV and atom and averaged over about 0.1 eV, is highest (1.44) at −1.35 eV. It stays above half of that from −2.43 to −0.78 eV, which reaches beyond those 1.5 eV. Unaveraged, it is under 0.002, as in a gap or a very light band, from about +0.63 to +1.18 eV."]}, "run_times": {"this_property": ["Our DFT code, r²SCAN+rVV10 single point with density of states, 2 runs (18 atoms, 192 k-points, 1,125-point k-mesh for the density of states): 4.2 to 4.8 min each on 16 vCPUs (Intel Xeon).", "Of these, the runs added for the analysis of the shells (methods run: r²SCAN+rVV10) used 67 vCPU-minutes.", "Of these, the runs added for the analysis of the Fermi level (methods run: r²SCAN+rVV10) used 77 vCPU-minutes.", "A calculation may also rest on runs that weren't added for it."]}}